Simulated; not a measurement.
{"material": "amorphous Fe₆₈P₂₃Co₉", "nominal_atomic_percent": {"Co": 9.0, "Fe": 68.0, "P": 23.0}, "how_its_cells_were_made": "The learned potential PET-OMat-S 1.0 cooled 4 melts of about 100 atoms (starting temperature 1500 to 1700 K) at 17 to 19 K/ps, with its pressure corrected to DFT's, to 45% of their starting temperature, and then to 300 K in a few ps. VASP, in r²SCAN at one k-point, with collinear spin from a ferromagnetic start, then relaxed each glass's atoms and volume at 0 K. So fast a quench leaves more disorder than a real glass has, and the composition may really crystallise or unmix.", "cell": "Number 2 of 4. One cell's values scatter about the glass's.", "atoms_in_the_cell": {"Co": 9, "Fe": 68, "P": 23}, "structure": {"method": "A learned potential's quench, relaxed in r²SCAN by VASP.", "cubic_cell_side_angstrom": 10.519, "positions_angstrom": {"Co": [[8.06, 4.12, 1.87], [1.89, 6.3, 1.86], [9.45, 6.54, 9.8], [7.62, 3.5, 4.43], [5.64, 7.05, 0.66], [3.26, 9.11, 7.64], [7.2, 9.35, 8.69], [5.43, 0.6, 1.54], [4.61, 7.94, 5.0]], "Fe": [[1.44, 3.04, 7.0], [0.45, 3.21, 9.36], [8.65, 5.67, 4.0], [1.32, 2.38, 1.98], [2.12, 5.21, 8.46], [2.05, 0.59, 6.12], [2.0, 3.06, 4.64], [3.76, 1.1, 8.08], [2.34, 4.14, 0.24], [1.58, 9.87, 9.12], [8.98, 8.48, 3.91], [4.56, 6.14, 2.97], [10.25, 1.88, 5.22], [10.39, 4.53, 1.08], [0.98, 8.76, 2.76], [2.84, 0.15, 1.95], [6.21, 0.91, 7.06], [8.27, 1.36, 8.69], [8.57, 4.08, 9.65], [4.36, 10.4, 5.74], [4.44, 5.17, 9.31], [5.86, 5.75, 5.13], [5.97, 0.71, 9.44], [2.97, 7.27, 9.92], [5.11, 7.97, 9.06], [6.12, 1.42, 4.5], [2.14, 1.53, 10.17], [3.15, 4.08, 2.55], [5.64, 2.93, 2.31], [6.07, 4.61, 0.48], [0.44, 8.01, 0.3], [1.94, 8.05, 5.78], [6.97, 6.06, 9.16], [4.21, 8.56, 1.98], [9.8, 0.48, 2.91], [1.08, 7.45, 8.26], [9.51, 2.21, 0.84], [6.43, 3.26, 8.58], [2.8, 5.56, 4.74], [7.77, 1.72, 2.64], [0.51, 10.47, 0.93], [10.37, 4.49, 5.33], [2.77, 9.63, 4.13], [3.66, 4.34, 6.68], [8.02, 4.98, 6.57], [4.69, 2.58, 10.15], [8.09, 2.07, 6.26], [3.93, 10.12, 10.02], [9.83, 3.2, 3.21], [7.91, 8.14, 0.47], [10.47, 0.99, 7.44], [0.15, 9.8, 5.0], [0.46, 6.83, 4.17], [4.67, 3.77, 4.35], [6.65, 9.39, 5.07], [9.72, 7.22, 6.19], [7.22, 9.79, 2.63], [6.61, 7.34, 6.99], [9.67, 6.74, 2.03], [9.64, 9.29, 9.06], [8.64, 9.83, 6.67], [7.1, 2.41, 0.33], [6.85, 7.3, 2.89], [8.17, 0.15, 0.42], [3.78, 6.78, 7.11], [5.98, 3.35, 6.26], [10.2, 5.32, 7.87], [3.7, 1.51, 3.72]], "P": [[2.3, 9.06, 0.63], [8.3, 0.38, 4.6], [7.55, 7.3, 5.12], [0.62, 9.35, 7.12], [9.59, 3.22, 7.38], [0.97, 4.7, 3.17], [2.78, 7.48, 3.6], [6.43, 4.9, 3.12], [3.58, 2.18, 1.45], [6.03, 9.28, 0.32], [0.95, 5.91, 10.16], [9.41, 9.08, 1.73], [3.03, 3.22, 8.77], [3.88, 5.71, 0.91], [1.42, 5.89, 6.47], [4.02, 2.12, 5.92], [1.36, 0.86, 3.72], [8.5, 7.49, 8.14], [7.93, 5.95, 0.69], [5.72, 5.34, 7.43], [5.01, 10.03, 3.55], [5.5, 9.18, 7.18], [10.36, 0.95, 9.67]]}}, "density": {"method": "The volume that VASP's r²SCAN gave after the learned potential's quench.", "known_error": "Against 31 measured amorphous metals it was 3% high on average, and its root-mean-square error in a change was 9%.", "g_per_cm3": 7.19}}